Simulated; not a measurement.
{"formula": "Tl3(B12H12)Cl", "space_group": "R-3m", "property": "effective masses", "method": {"name": "r²SCAN without spin–orbit coupling or phonons, as the bare bands' conductivity masses, averaged over each edge's carriers at 300 K", "program": "The DFT code and BoltzTraP2 26.3.1", "known_error": "Without spin–orbit coupling, masses in compounds of Tl, Pb, Bi, Po or At can be far off, and in our tests on two lead chalcogenides were about four times the measured ones or more."}, "notes": ["A carrier's mass is the harmonic mean over directions.", "The distance to the next band is the least at one k-point, among the states within 0.1 eV of the edge.", "Spin–orbit coupling on its heavy atoms can change the masses markedly.", "Coordinates of k are in the reciprocal axes of the conventional cell.", "The remaining notes are on the crystal's structure and ground state.", "Without spin–orbit coupling, the gap in r²SCAN of a halide of Tl or Pb is typically about 10% too narrow.", "With spin–orbit coupling a gap in r²SCAN is usually too narrow, so it needn't be nearer the real one than the gap without."], "structure": {"cell": {"a": 9.954, "c": 11.128}, "sites": [["Tl", "9d", 0.5, 0, 0.5], ["B", "18h", 0.0592, 0.9408, 0.3797], ["B", "18h", 0.0961, 0.9039, 0.5286], ["H", "18h", 0.1009, 0.8991, 0.294], ["H", "18h", 0.1642, 0.8358, 0.5511], ["Cl", "3a", 0, 0, 0]], "relaxed_in": "r²SCAN", "starting_structure": "a guess, made by putting other elements into another crystal's structure, and relaxing or resizing it with learned potentials"}, "values": {"electron_mass_mₑ": 0.95, "electron_masses_by_direction_mₑ": {"in the ab plane": 0.94, "along c": 0.97}, "electron_density_of_states_mass_mₑ": 2.0, "effective_density_of_conduction_states_at_300_K_per_cm3": 6.9e+19, "conduction_bottom_at": "zone-boundary point k = (0, 1, 0.5)", "distance_to_the_next_conduction_band_eV": 0.26, "hole_mass_mₑ": 2.0, "hole_masses_by_direction_mₑ": {"in the ab plane": 2.1, "along c": 1.8}, "hole_density_of_states_mass_mₑ": 6.3, "effective_density_of_valence_states_at_300_K_per_cm3": 4e+20, "valence_top_at": "zone-boundary point k = (0.5, 0.5, 0)", "distance_to_the_next_valence_band_eV": 0.0}, "ground_state": {"method": "r²SCAN", "program": "dft", "energy_above_hull_meV_per_atom": 2, "magnetic_order": "none"}, "run_times": {"this_property": ["r²SCAN single point with band energies, 6 runs (28 atoms, 32 k-points): from 7 s (bands at 28 k-points) to 24 s (bands at 320 k-points) on 16 vCPUs, summing to 79 s.", "BoltzTraP2, band interpolation and Boltzmann transport (28 atoms, 5 bands, 613 irreducible k-points): 13 s on 4 vCPUs (AMD EPYC).", "Together these used 22 vCPU-minutes."]}}